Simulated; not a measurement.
{"material": "amorphous Sn₅₄Al₂₄Zn₂₂ oxide", "family": "amorphous oxide semiconductors", "design": {"base": "Sn", "second": "Al", "second_percent": 24, "third": "Zn", "third_percent": 22, "fourth": null, "fourth_percent": 0}, "nominal_atomic_percent": {"Al": 9.02, "O": 62.41, "Sn": 20.3, "Zn": 8.27}, "method": "One cell of this glass, which learned potentials quenched from the melt and DFT then relaxed. One cell's values scatter about the glass's. Springs kept the hot anions from pairing. So fast a quench leaves more disorder than a real glass has, and the composition may really crystallise or unmix. VASP then calculated the cells in r²SCAN+rVV10 at one k-point, without spin. A cell counts as relaxed if no force is over 0.15 eV/Å. A learned potential proposes how the ions follow a strain or a field, and directions in which it slides are pinned. That can leave one cell's modulus a fifth too high. The moduli are Voigt's averages, an upper bound. Neighbours are counted within 1.32 times the cation's usual distance to its three nearest anions, and their means are over the cations. The mean bond length averages each kind of bond's median. The formation energy is from the elements' crystals and molecules, whose runs had their own cutoff and k-meshes, with no correction. The electrons' responses are plain r²SCAN's. ε∞ is from our DFT code, by perturbation theory on a 3×3×3 mesh, with the cells as VASP had relaxed them. The ions' part of κ is VASP's, with Born charges from a finite field at one k-point. The spectrum is VASP's, of independent electrons on a 3×3×3 mesh, with the empty bands raised by HSE06's shift. Tauc's line is fitted where α is 30,000 to 200,000 per cm, and no gap is given where it ends well below the cells' lowest transitions. The index is at 633 nm, from our DFT code's ε∞, with that spectrum's dispersion.", "check_against_measurements": {"summary": "Against measurements on dense films and bulk glasses of oxides and oxynitrides, this method's mean error, and its root-mean-square error in a change, were: density 1% low and 5% (45 cases); Young's modulus 18% low and 21% (29 cases); index 1% high and 3% (34 cases); dielectric constant κ 3% low and 37% (76 cases); Tauc gap 13% low and 23% (31 cases, and 1 with no value). Over amorphous materials of all sorts, they were 1% high and 2% for 50 bond lengths, and 1% high and 13% for 53 coordination numbers. No formation energy or thermal conductivity was compared. Those cases had ε∞ from VASP's finite field at one k-point, so the index and κ with our DFT code's ε∞ haven't been compared with measurements.", "properties": {"density": {"bar": "met", "least_change_taken_as_resolved": "12%"}, "Young's modulus": {"bar": "missed, with an error in a change of 21% (23% among films), against a bar of 11% and 64% for predicting no change", "least_change_taken_as_resolved": "26%"}, "refractive index": {"bar": "missed, with an error in a change of 4.1% among films, against a bar of 3.5% and 19% for predicting no change", "least_change_taken_as_resolved": "7%"}, "dielectric constant κ": {"bar": "missed, with an error in a change of 37% (45% among films), against a bar of 15% and 90% for predicting no change", "least_change_taken_as_resolved": "57%"}, "mean bond length": {"bar": "missed, with an error in a change of 2.7% among films, against a bar of 2% and 22% for predicting no change", "least_change_taken_as_resolved": "4%"}, "mean coordination number": {"bar": "missed, with an error in a change of 13% (15% among films), against a bar of 10% and 69% for predicting no change", "least_change_taken_as_resolved": "17%"}}}, "atoms_in_the_cell": {"Al": 10, "O": 63, "Sn": 20, "Zn": 8}, "density_g_per_cm3": 5.736, "youngs_modulus_gpa": 127.601, "mean_coordination": 5.263, "mean_bond_length_angstrom": 1.998, "formation_energy_ev_per_atom": -2.059, "static_dielectric_constant": 14.823, "refractive_index": 2.02, "bulk_modulus_gpa": 117.022, "shear_modulus_gpa": 48.397, "electronic_dielectric_constant": 3.922, "hse06_gap_between_levels_at_gamma_ev": 2.755, "failures": [], "structure_from_the_learned_potential": {"cubic_cell_side_angstrom": 10.665, "positions_angstrom": {"Al": [[2.841, 1.948, 5.911], [8.914, 3.085, 10.467], [4.221, 4.25, 5.597], [1.558, 1.136, 2.803], [1.815, 4.802, 7.506], [2.694, 9.955, 4.709], [8.558, 6.805, 3.145], [6.193, 5.729, 6.77], [5.336, 6.3, 3.226], [3.749, 1.737, 0.765]], "O": [[4.694, 2.972, 10.508], [7.407, 2.024, 9.83], [3.658, 5.411, 4.275], [10.308, 1.025, 7.544], [5.373, 10.154, 8.483], [3.179, 8.358, 4.46], [8.172, 10.174, 2.034], [7.927, 1.989, 6.717], [5.682, 9.893, 3.12], [6.384, 8.504, 0.007], [8.318, 6.875, 9.589], [2.538, 2.41, 1.945], [0.832, 10.246, 1.93], [9.298, 10.364, 4.872], [4.992, 6.42, 10.118], [8.935, 3.948, 8.825], [0.042, 4.852, 6.783], [9.41, 5.349, 3.781], [6.062, 4.086, 5.778], [0.166, 6.266, 9.449], [10.055, 9.587, 10.481], [3.938, 2.754, 4.535], [2.306, 0.935, 10.502], [1.219, 9.914, 8.779], [7.389, 4.532, 0.328], [3.033, 0.1, 3.12], [1.107, 3.484, 8.848], [8.182, 8.002, 4.406], [6.556, 9.546, 5.647], [2.46, 5.147, 1.159], [9.499, 7.432, 1.854], [6.236, 7.435, 7.54], [10.186, 4.158, 0.784], [6.205, 4.796, 8.372], [1.876, 6.366, 6.298], [1.498, 1.541, 4.685], [1.102, 4.236, 3.557], [4.996, 4.73, 2.279], [4.378, 5.552, 6.847], [1.321, 9.918, 5.83], [8.011, 5.939, 6.576], [3.602, 8.734, 10.471], [7.497, 3.825, 3.203], [9.773, 7.788, 7.257], [1.427, 7.783, 0.864], [3.595, 8.312, 7.495], [8.088, 9.772, 7.704], [6.678, 1.213, 4.517], [10.137, 1.661, 10.26], [2.67, 5.345, 9.022], [2.697, 3.67, 6.429], [4.761, 0.287, 0.515], [2.504, 1.268, 7.514], [5.558, 1.908, 7.733], [8.392, 2.364, 1.431], [5.69, 6.732, 4.96], [5.092, 2.033, 2.179], [9.504, 2.767, 4.731], [4.457, 7.468, 2.161], [0.374, 7.452, 4.305], [3.885, 0.387, 5.548], [10.582, 1.746, 2.526], [6.961, 6.573, 2.329]], "Sn": [[1.154, 4.812, 10.373], [4.805, 0.97, 3.806], [9.704, 3.56, 2.737], [10.42, 1.071, 5.595], [3.048, 4.142, 2.821], [7.614, 9.95, 3.897], [6.576, 0.293, 7.047], [7.865, 8.105, 6.469], [5.034, 8.237, 8.957], [6.379, 3.358, 1.534], [6.888, 6.491, 0.245], [1.655, 9.593, 0.053], [7.151, 3.122, 8.215], [3.773, 7.144, 5.813], [9.376, 5.82, 8.11], [7.511, 2.983, 4.983], [0.475, 5.566, 4.911], [5.067, 9.196, 1.351], [1.068, 1.494, 8.913], [9.632, 0.473, 1.184]], "Zn": [[4.459, 4.627, 9.351], [0.596, 8.196, 6.089], [5.632, 1.098, 9.662], [9.813, 9.837, 8.505], [0.513, 8.158, 2.548], [3.259, 6.875, 0.709], [2.728, 10.017, 7.494], [9.871, 7.588, 0.002]]}}, "structure_relaxed_by_dft": {"cubic_cell_side_angstrom": 10.652, "positions_angstrom": {"Al": [[2.838, 1.952, 5.904], [8.894, 3.09, 10.452], [4.22, 4.245, 5.594], [1.555, 1.131, 2.793], [1.814, 4.801, 7.506], [2.69, 9.946, 4.704], [8.535, 6.79, 3.142], [6.187, 5.719, 6.76], [5.319, 6.291, 3.231], [3.732, 1.741, 0.758]], "O": [[4.678, 2.971, 10.486], [7.398, 2.015, 9.81], [3.662, 5.413, 4.271], [10.287, 1.03, 7.539], [5.352, 10.134, 8.469], [3.186, 8.351, 4.454], [8.156, 10.171, 2.028], [7.917, 1.975, 6.7], [5.677, 9.878, 3.115], [6.377, 8.498, 0.018], [8.3, 6.868, 9.57], [2.529, 2.409, 1.945], [0.835, 10.225, 1.93], [9.288, 10.363, 4.85], [4.994, 6.404, 10.106], [8.922, 3.942, 8.811], [0.042, 4.849, 6.782], [9.401, 5.347, 3.781], [6.057, 4.077, 5.768], [0.164, 6.257, 9.432], [10.035, 9.578, 10.459], [3.936, 2.752, 4.534], [2.291, 0.934, 10.5], [1.227, 9.892, 8.764], [7.386, 4.523, 0.329], [3.032, 0.097, 3.112], [1.118, 3.481, 8.843], [8.174, 7.996, 4.398], [6.533, 9.539, 5.632], [2.45, 5.139, 1.169], [9.475, 7.413, 1.848], [6.233, 7.422, 7.531], [10.177, 4.154, 0.783], [6.208, 4.789, 8.361], [1.877, 6.365, 6.301], [1.503, 1.539, 4.672], [1.107, 4.237, 3.556], [4.991, 4.721, 2.281], [4.375, 5.543, 6.847], [1.321, 9.918, 5.826], [8.003, 5.929, 6.556], [3.593, 8.723, 10.459], [7.49, 3.829, 3.202], [9.757, 7.787, 7.255], [1.416, 7.752, 0.854], [3.593, 8.296, 7.493], [8.07, 9.762, 7.687], [6.689, 1.223, 4.475], [10.122, 1.667, 10.246], [2.668, 5.355, 9.019], [2.69, 3.675, 6.418], [4.743, 0.287, 0.523], [2.503, 1.285, 7.513], [5.541, 1.907, 7.712], [8.377, 2.362, 1.425], [5.692, 6.727, 4.963], [5.07, 2.039, 2.175], [9.508, 2.767, 4.731], [4.443, 7.455, 2.159], [0.391, 7.448, 4.311], [3.884, 0.388, 5.546], [10.569, 1.744, 2.517], [6.941, 6.557, 2.333]], "Sn": [[1.152, 4.812, 10.366], [4.806, 0.97, 3.8], [9.704, 3.559, 2.737], [10.417, 1.07, 5.594], [3.048, 4.136, 2.821], [7.603, 9.939, 3.888], [6.555, 0.287, 7.041], [7.85, 8.093, 6.452], [5.033, 8.217, 8.952], [6.376, 3.35, 1.542], [6.888, 6.482, 0.253], [1.651, 9.57, 0.05], [7.143, 3.112, 8.194], [3.772, 7.138, 5.811], [9.354, 5.816, 8.102], [7.515, 2.982, 4.975], [0.475, 5.562, 4.911], [5.05, 9.184, 1.353], [1.059, 1.489, 8.907], [9.617, 0.473, 1.171]], "Zn": [[4.451, 4.61, 9.328], [0.621, 8.18, 6.113], [5.613, 1.094, 9.652], [9.808, 9.796, 8.476], [0.51, 8.142, 2.548], [3.261, 6.852, 0.69], [2.762, 10.019, 7.499], [9.863, 7.577, 10.65]]}}, "run_times": ["r²SCAN response to a field in our DFT code, 4 runs (96 to 101 atoms): 24 to 40 s each on one H100."]}